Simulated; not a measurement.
{"material": "monolayer antimonene on Nb₂CS₂", "family": "contacts to monolayer semiconductors", "design": {"channel": "antimonene", "contact": "Nb2CS2", "face": null}, "system": "monolayer antimonene on Nb₂CS₂", "channel": "antimonene", "contact": "Nb₂CS₂", "contact_structure": "sulfur-ended MXene", "contact_face": "(0001)", "method": "One unstrained sheet on a slab of the contact, relaxed in r²SCAN+rVV10 by our DFT code, with 0.1 eV of Gaussian smearing, from a structure that the learned potential PET-MAD had chosen and relaxed. The free sheet's HSE06 band edges, with spin–orbit shifts from r²SCAN in VASP, are placed by the electrostatic potential at the sheet's innermost atoms. The values are the cells' weighted mean.", "check_against_measurements": {"summary": "Against published spectra of 18 monolayers on clean conductors (such as those of Bruix et al.), hole barriers were 0.20 eV off (root mean square, and 0.64 at worst), and the change from one channel to another 0.13 eV off, while three monolayer transistors' electron barriers (Xing et al. and Liu et al.) were 0.16 to 0.63 eV under the calculated ones. The change from one contact to another is much less sure: in those spectra it was 0.23 eV off, no better than predicting no change (0.20), and in devices, mostly of thicker flakes that were calculated as one sheet, it was 0.34 eV off against 0.42, a gain that rests on one laboratory's series, with only 5 of 14 large calculated changes measured at half their size or more. One more measured contact gave no result, as its relaxation didn't settle. A later comparison, with one spectrum each of MoSSe, WSSe, PtTe₂, phosphorene, arsenene and PbI₂ (such as that of Sakano et al.), was worse: their hole barriers were 0.38 eV off (0.73 for phosphorene), and a change of channel 0.41 eV, against 0.73 for predicting none. Beyond those, only the dichalcogenides of Mo and W, PtSe₂, InSe and GaSe were compared. The other properties, the metallic compounds and most of the other contacts weren't.", "properties": {"electron barrier": {"bar": "missed, with an error of 0.23 eV in a change of contact in spectra, against 0.20 for predicting no change, though it met the bar in devices and, over all the spectra, for a change of channel", "least_change_taken_as_resolved": "0.45 eV"}, "hole barrier": {"bar": "missed, with an error of 0.23 eV in a change of contact in spectra, against 0.20 for predicting no change, though it met the bar in devices and, over all the spectra, for a change of channel", "least_change_taken_as_resolved": "0.45 eV"}}, "failed": {"a barrier's change between two contacts, against spectra": "an error in a change of 0.23 eV, against a bar of 0.40 and 0.20 for predicting no change, though it beat that against devices"}}, "limits": "This is an ideal, clean and static contact to an undoped sheet, unlike a metal that is evaporated straight onto one. The free sheet's edges are moved rigidly, which leaves out the contact's screening of the gap and the mixing of their states. Barriers read from transistors can be far lower. Only pure Fe, Co and Ni have spin, and no charge density wave is looked for, though a contact's free top layer can relax into one. The sheet can shift one thin slab's work function by up to about 0.3 eV.", "caution": "Some of these results are doubtful; see the notes after them.", "definitions": "The electron barrier is the sheet's conduction edge less the Fermi level, and the hole barrier the Fermi level less its valence edge. The spacing is between the two facing planes of atoms. The work of separation parts the two without letting either relax.", "free_sheet": {"structure": "buckled honeycomb", "lattice_A": [4.071, 4.071], "ionisation_energy_eV": 4.9, "electron_affinity_eV": 3.431}, "values": {"electron_barrier_eV": 1.597, "hole_barrier_eV": -0.128, "work_function_of_slab_underside_eV": 5.949, "vacuum_level_change_on_adding_sheet_eV": -0.903, "rigid_work_of_separation_J_per_m2": 0.302, "spacing_between_outer_planes_A": 3.261}, "cells": [{"contact_thickness": "2 layers", "contact_strains": [0.0329, 0.0329], "area_A2": 129.15, "weight": 1, "values": {"electron_barrier_eV": 1.597, "hole_barrier_eV": -0.128, "work_function_of_slab_underside_eV": 5.949, "vacuum_level_change_on_adding_sheet_eV": -0.903, "rigid_work_of_separation_J_per_m2": 0.302, "spacing_between_outer_planes_A": 3.261}, "largest_force_eV_per_A": 0.01, "structure_from_learned_potential": {"cell_A": [[12.212, 0.0, 0.0], [-6.106, 10.576, 0.0], [0.0, 0.0, 33.122]], "symbols": ["Sb", "Sb", "Sb", "Sb", "Sb", "Sb", "Sb", "Sb", "Sb", "Sb", "Sb", "Sb", "Sb", "Sb", "Sb", "Sb", "Sb", "Sb", "S", "S", "S", "S", "S", "S", "S", "S", "S", "S", "S", "S", "S", "Nb", "Nb", "Nb", "Nb", "Nb", "Nb", "Nb", "Nb", "Nb", "Nb", "Nb", "Nb", "Nb", "C", "C", "C", "C", "C", "C", "C", "C", "C", "C", "C", "C", "C", "Nb", "Nb", "Nb", "Nb", "Nb", "Nb", "Nb", "Nb", "Nb", "Nb", "Nb", "Nb", "Nb", "S", "S", "S", "S", "S", "S", "S", "S", "S", "S", "S", "S", "S", "S", "S", "S", "S", "S", "S", "S", "S", "S", "S", "S", "S", "S", "Nb", "Nb", "Nb", "Nb", "Nb", "Nb", "Nb", "Nb", "Nb", "Nb", "Nb", "Nb", "Nb", "C", "C", "C", "C", "C", "C", "C", "C", "C", "C", "C", "C", "C", "Nb", "Nb", "Nb", "Nb", "Nb", "Nb", "Nb", "Nb", "Nb", "Nb", "Nb", "Nb", "Nb", "S", "S", "S", "S", "S", "S", "S", "S", "S", "S", "S", "S", "S"], "positions_A": [[7.735, 1.894, 24.376], [9.692, 3.089, 26.114], [5.616, 5.408, 24.273], [7.608, 6.609, 25.963], [3.61, 8.926, 24.382], [5.59, 10.097, 26.109], [11.724, 1.886, 24.476], [13.776, 3.044, 26.122], [9.672, 5.38, 24.376], [11.715, 6.554, 26.025], [7.601, 9.002, 24.366], [9.662, 10.128, 26.028], [15.776, 1.916, 24.391], [17.874, 3.09, 25.974], [13.731, 5.332, 24.377], [15.801, 6.53, 25.977], [11.722, 8.936, 24.411], [13.788, 10.116, 26.03], [-0.003, -0.005, 21.244], [3.285, 0.795, 21.224], [0.943, 3.252, 21.245], [-1.393, 5.7, 21.224], [-3.744, 8.124, 21.227], [6.558, 1.62, 21.227], [4.22, 4.067, 21.248], [1.881, 6.524, 21.228], [-0.47, 8.948, 21.192], [9.86, 2.444, 21.244], [7.516, 4.875, 21.248], [5.169, 7.326, 21.249], [2.804, 9.773, 21.224], [6.578, 8.677, 19.648], [-2.35, 9.486, 19.628], [1.407, 1.353, 19.646], [-0.935, 3.791, 19.646], [-3.284, 6.229, 19.642], [0.939, 10.307, 19.628], [4.691, 2.168, 19.642], [2.348, 4.608, 19.648], [0.006, 7.048, 19.629], [10.336, 0.545, 19.646], [7.986, 2.98, 19.647], [5.637, 5.422, 19.653], [3.293, 7.868, 19.643], [-4.234, 10.033, 18.497], [5.16, 0.275, 18.491], [2.813, 2.713, 18.5], [0.472, 5.15, 18.497], [-1.88, 7.589, 18.491], [8.454, 1.092, 18.497], [6.102, 3.528, 18.503], [3.758, 5.968, 18.503], [1.412, 8.411, 18.492], [-0.471, 1.899, 18.499], [9.395, 4.337, 18.5], [7.043, 6.778, 18.503], [4.697, 9.225, 18.501], [-0.002, -0.0, 17.344], [3.282, 0.814, 17.34], [0.938, 3.254, 17.344], [-1.41, 5.691, 17.341], [-3.761, 8.131, 17.341], [6.571, 1.63, 17.341], [4.224, 4.07, 17.345], [1.881, 6.509, 17.341], [-0.471, 8.949, 17.334], [9.862, 2.441, 17.344], [7.512, 4.879, 17.345], [5.167, 7.322, 17.345], [2.819, 9.765, 17.341], [6.576, 8.678, 15.759], [-2.348, 9.491, 15.759], [1.409, 1.356, 15.759], [-0.939, 3.796, 15.759], [-3.288, 6.237, 15.759], [0.939, 10.305, 15.759], [4.697, 2.169, 15.759], [2.348, 4.61, 15.759], [0.0, 7.05, 15.759], [10.333, 0.542, 15.759], [7.985, 2.983, 15.759], [5.636, 5.424, 15.759], [3.288, 7.864, 15.759], [0.0, 0.0, 12.482], [3.288, 0.814, 12.482], [0.939, 3.254, 12.482], [-1.409, 5.695, 12.482], [-3.758, 8.135, 12.482], [6.576, 1.627, 12.482], [4.227, 4.068, 12.482], [1.879, 6.508, 12.482], [-0.47, 8.949, 12.482], [9.863, 2.441, 12.482], [7.515, 4.881, 12.482], [5.167, 7.322, 12.482], [2.818, 9.762, 12.482], [6.576, 8.678, 10.899], [-2.348, 9.491, 10.899], [1.409, 1.356, 10.899], [-0.939, 3.796, 10.899], [-3.288, 6.237, 10.899], [0.939, 10.305, 10.899], [4.697, 2.169, 10.899], [2.348, 4.61, 10.899], [0.0, 7.05, 10.899], [10.333, 0.542, 10.899], [7.985, 2.983, 10.899], [5.636, 5.424, 10.899], [3.288, 7.864, 10.899], [-4.227, 10.033, 9.74], [5.167, 0.271, 9.74], [2.818, 2.712, 9.74], [0.47, 5.152, 9.74], [-1.879, 7.593, 9.74], [8.454, 1.085, 9.74], [6.106, 3.525, 9.74], [3.758, 5.966, 9.74], [1.409, 8.406, 9.74], [-0.47, 1.898, 9.74], [9.394, 4.339, 9.74], [7.045, 6.779, 9.74], [4.697, 9.22, 9.74], [0.0, 0.0, 8.586], [3.288, 0.814, 8.586], [0.939, 3.254, 8.586], [-1.409, 5.695, 8.586], [-3.758, 8.135, 8.586], [6.576, 1.627, 8.586], [4.227, 4.068, 8.586], [1.879, 6.508, 8.586], [-0.47, 8.949, 8.586], [9.863, 2.441, 8.586], [7.515, 4.881, 8.586], [5.167, 7.322, 8.586], [2.818, 9.762, 8.586], [6.576, 8.678, 7.0], [-2.348, 9.491, 7.0], [1.409, 1.356, 7.0], [-0.939, 3.796, 7.0], [-3.288, 6.237, 7.0], [0.939, 10.305, 7.0], [4.697, 2.169, 7.0], [2.348, 4.61, 7.0], [0.0, 7.05, 7.0], [10.333, 0.542, 7.0], [7.985, 2.983, 7.0], [5.636, 5.424, 7.0], [3.288, 7.864, 7.0]]}, "structure_after_dft": {"cell_A": [[12.212, 0.0, 0.0], [-6.106, 10.576, 0.0], [0.0, 0.0, 33.122]], "symbols": ["Sb", "Sb", "Sb", "Sb", "Sb", "Sb", "Sb", "Sb", "Sb", "Sb", "Sb", "Sb", "Sb", "Sb", "Sb", "Sb", "Sb", "Sb", "S", "S", "S", "S", "S", "S", "S", "S", "S", "S", "S", "S", "S", "Nb", "Nb", "Nb", "Nb", "Nb", "Nb", "Nb", "Nb", "Nb", "Nb", "Nb", "Nb", "Nb", "C", "C", "C", "C", "C", "C", "C", "C", "C", "C", "C", "C", "C", "Nb", "Nb", "Nb", "Nb", "Nb", "Nb", "Nb", "Nb", "Nb", "Nb", "Nb", "Nb", "Nb", "S", "S", "S", "S", "S", "S", "S", "S", "S", "S", "S", "S", "S", "S", "S", "S", "S", "S", "S", "S", "S", "S", "S", "S", "S", "S", "Nb", "Nb", "Nb", "Nb", "Nb", "Nb", "Nb", "Nb", "Nb", "Nb", "Nb", "Nb", "Nb", "C", "C", "C", "C", "C", "C", "C", "C", "C", "C", "C", "C", "C", "Nb", "Nb", "Nb", "Nb", "Nb", "Nb", "Nb", "Nb", "Nb", "Nb", "Nb", "Nb", "Nb", "S", "S", "S", "S", "S", "S", "S", "S", "S", "S", "S", "S", "S"], "positions_A": [[7.711, 1.866, 24.38], [9.712, 3.07, 26.028], [5.615, 5.405, 24.31], [7.604, 6.613, 25.977], [3.588, 8.896, 24.383], [5.585, 10.121, 26.026], [11.72, 1.881, 24.367], [13.753, 3.026, 26.028], [9.651, 5.409, 24.381], [11.698, 6.541, 26.032], [7.626, 8.989, 24.377], [9.658, 10.143, 26.032], [15.811, 1.909, 24.385], [17.878, 3.079, 25.979], [13.714, 5.359, 24.377], [15.785, 6.522, 25.978], [11.716, 8.93, 24.462], [13.796, 10.104, 26.033], [-0.001, -0.005, 21.134], [3.284, 0.796, 21.11], [0.944, 3.255, 21.134], [-1.392, 5.7, 21.112], [-3.744, 8.122, 21.112], [6.558, 1.623, 21.111], [4.222, 4.066, 21.131], [1.884, 6.526, 21.112], [-0.469, 8.949, 21.085], [9.859, 2.444, 21.134], [7.518, 4.878, 21.132], [5.168, 7.326, 21.132], [2.806, 9.775, 21.111], [6.582, 8.675, 19.547], [-2.348, 9.485, 19.53], [1.407, 1.358, 19.55], [-0.94, 3.794, 19.55], [-3.284, 6.225, 19.541], [0.935, 10.308, 19.53], [4.684, 2.172, 19.54], [2.347, 4.617, 19.547], [0.005, 7.054, 19.531], [10.336, 0.543, 19.55], [7.979, 2.978, 19.547], [5.636, 5.424, 19.547], [3.296, 7.874, 19.541], [-4.231, 10.032, 18.373], [5.163, 0.273, 18.365], [2.814, 2.713, 18.376], [0.472, 5.15, 18.373], [-1.878, 7.588, 18.366], [8.455, 1.088, 18.372], [6.103, 3.526, 18.377], [3.759, 5.967, 18.378], [1.413, 8.409, 18.366], [-0.47, 1.898, 18.378], [9.395, 4.335, 18.376], [7.046, 6.777, 18.378], [4.7, 9.223, 18.376], [-0.001, -0.002, 17.213], [3.283, 0.813, 17.206], [0.941, 3.254, 17.213], [-1.406, 5.69, 17.207], [-3.759, 8.126, 17.206], [6.568, 1.633, 17.206], [4.225, 4.071, 17.211], [1.888, 6.512, 17.207], [-0.469, 8.949, 17.197], [9.863, 2.443, 17.213], [7.513, 4.878, 17.211], [5.17, 7.322, 17.211], [2.821, 9.767, 17.207], [6.576, 8.678, 15.633], [-2.348, 9.491, 15.633], [1.409, 1.356, 15.633], [-0.939, 3.796, 15.633], [-3.288, 6.237, 15.633], [0.939, 10.305, 15.633], [4.697, 2.169, 15.633], [2.348, 4.61, 15.633], [0.0, 7.05, 15.633], [10.333, 0.542, 15.633], [7.985, 2.983, 15.633], [5.636, 5.424, 15.633], [3.288, 7.864, 15.633], [0.0, 0.0, 12.616], [3.288, 0.814, 12.616], [0.939, 3.254, 12.616], [-1.409, 5.695, 12.616], [-3.758, 8.135, 12.616], [6.576, 1.627, 12.616], [4.227, 4.068, 12.616], [1.879, 6.508, 12.616], [-0.47, 8.949, 12.616], [9.863, 2.441, 12.616], [7.515, 4.881, 12.616], [5.167, 7.322, 12.616], [2.818, 9.762, 12.616], [6.576, 8.678, 11.041], [-2.348, 9.491, 11.041], [1.409, 1.356, 11.041], [-0.939, 3.796, 11.041], [-3.288, 6.237, 11.041], [0.939, 10.305, 11.041], [4.697, 2.169, 11.041], [2.348, 4.61, 11.041], [0.0, 7.05, 11.041], [10.333, 0.542, 11.041], [7.985, 2.983, 11.041], [5.636, 5.424, 11.041], [3.288, 7.864, 11.041], [-4.227, 10.033, 9.872], [5.167, 0.271, 9.872], [2.818, 2.712, 9.872], [0.47, 5.152, 9.872], [-1.879, 7.593, 9.872], [8.454, 1.085, 9.872], [6.106, 3.525, 9.872], [3.758, 5.966, 9.872], [1.409, 8.406, 9.872], [-0.47, 1.898, 9.872], [9.394, 4.339, 9.872], [7.045, 6.779, 9.872], [4.697, 9.22, 9.872], [0.0, 0.0, 8.705], [3.288, 0.814, 8.705], [0.939, 3.254, 8.705], [-1.409, 5.695, 8.705], [-3.758, 8.135, 8.705], [6.576, 1.627, 8.705], [4.227, 4.068, 8.705], [1.879, 6.508, 8.705], [-0.47, 8.949, 8.705], [9.863, 2.441, 8.705], [7.515, 4.881, 8.705], [5.167, 7.322, 8.705], [2.818, 9.762, 8.705], [6.576, 8.678, 7.129], [-2.348, 9.491, 7.129], [1.409, 1.356, 7.129], [-0.939, 3.796, 7.129], [-3.288, 6.237, 7.129], [0.939, 10.305, 7.129], [4.697, 2.169, 7.129], [2.348, 4.61, 7.129], [0.0, 7.05, 7.129], [10.333, 0.542, 7.129], [7.985, 2.983, 7.129], [5.636, 5.424, 7.129], [3.288, 7.864, 7.129]]}}], "notes_on_the_results": {"notes": ["in the slab's own method the sheet's valence edge lies at −0.04 eV from the Fermi level, so with 0.1 eV of smearing holes enter that band and hold the Fermi level there; the hole barrier uses HSE06's edge with its spin–orbit shift, which lies at +0.17 eV from that one", "a negative hole barrier means that there is none, and its size is overstated, by up to 0.17 eV, since in the slab's own method, which has no spin–orbit coupling, that band begins to fill so much later"]}, "run_times": ["starting structure from the learned potential PET-MAD (148 atoms): 92 s on 16 vCPUs (AMD EPYC).", "r²SCAN+rVV10 relaxation in our DFT code (148 atoms): 557 s on 60 vCPUs (AMD EPYC).", "r²SCAN+rVV10 single point in our DFT code (148 atoms): 206 s on 60 vCPUs (AMD EPYC).", "r²SCAN+rVV10 single points on the whole and its two parts in our DFT code (148 atoms): 130 s on 60 vCPUs (AMD EPYC)."]}